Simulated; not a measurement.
{"formula": "C5H6NO3P", "space_group": "Pna2_1", "property": "effective masses", "method": {"name": "r²SCAN+rVV10 without spin–orbit coupling or phonons, as the bare bands' conductivity masses, averaged over each edge's carriers at 300 K", "program": "The DFT code and BoltzTraP2 26.3.1"}, "notes": ["A carrier's mass is the harmonic mean over directions.", "The distance to the next band is the least at one k-point, among the states within 0.1 eV of the edge.", "Values are capped at 50 mₑ. A heavier mass is only rough, and the interpolation's noise can make it far too light.", "Coordinates of k are in the reciprocal axes of the conventional cell.", "The remaining notes are on the crystal's structure and ground state.", "In a crystal of molecules, the gap in r²SCAN+rVV10 was typically 35 to 45% narrower than by G₀W₀ in our tests."], "values": {"electron_mass_mₑ": 3.5, "electron_masses_by_direction_mₑ": {"along a": 2.3, "along c": 3.3, "along b": 7.9}, "electron_density_of_states_mass_mₑ": 3.3, "effective_density_of_conduction_states_at_300_K_per_cm3": 1.5e+20, "conduction_bottom_at": "Γ", "distance_to_the_next_conduction_band_eV": 0.0, "hole_mass_mₑ": 7.3, "hole_masses_by_direction_mₑ": {"along a": 2.9, "along b": 19, "along c": "over 50"}, "hole_density_of_states_mass_mₑ": 11, "effective_density_of_valence_states_at_300_K_per_cm3": 9.8e+20, "valence_top_at": "zone-boundary point k = (0, 0.5, 0)", "distance_to_the_next_valence_band_eV": 0.0}, "structure": {"cell": {"a": 7.343, "b": 10.804, "c": 7.684}, "sites": [["C", "4a", 0.1101, 0.2547, 0], ["C", "4a", 0.1427, 0.377, 0.0428], ["C", "4a", 0.2015, 0.1904, 0.2783], ["C", "4a", 0.2059, 0.4054, 0.2083], ["C", "4a", 0.2363, 0.311, 0.3294], ["H", "4a", 0.0204, 0.3519, 0.6329], ["H", "4a", 0.0594, 0.2253, 0.8742], ["H", "4a", 0.1058, 0.0709, 0.0851], ["H", "4a", 0.1171, 0.4478, 0.9468], ["H", "4a", 0.2153, 0.1124, 0.3653], ["H", "4a", 0.2328, 0.5013, 0.2418], ["P", "4a", 0.1925, 0.845, 0.0509], ["O", "4a", 0.0466, 0.9427, 0.0435], ["O", "4a", 0.1333, 0.4079, 0.6323], ["O", "4a", 0.149, 0.7242, 0.1387], ["N", "4a", 0.1399, 0.1658, 0.1179]], "relaxed_in": "r²SCAN+rVV10", "starting_structure": "a measured one from the Crystallography Open Database"}, "ground_state": {"method": "r²SCAN+rVV10", "program": "dft", "energy_above_hull_meV_per_atom": 186, "magnetic_order": "none"}, "notes_on_the_results": {"notes": ["Holes, whose edge lies at the zone-boundary point k = (0, 0.5, 0): 2.90 mₑ along a, 18.7 along b and 74 along c, with a harmonic mean of 7.29. Their density-of-states mass, with all bands and valleys, is 11.5 mₑ. Two bands meet at the edge, to within 5 meV.", "The remaining notes are on the crystal's structure and ground state.", "Its volume ends 5% smaller than in the measured structure from which it began. The calculation leaves out thermal and zero-point expansion."], "on_the_method": {"known_error": "We have no test on crystals of molecules or on bands as narrow as its electrons' and holes', whose masses depend strongly on the functional, and whose real carriers often hop as small polarons."}}, "run_times": {"this_property": ["r²SCAN+rVV10 single point with band energies, 6 runs (64 atoms, 3×3×3 k-mesh): from 7 s (bands at 1 k-point) to 1.8 min (bands at 320 k-points) on 16 vCPUs (AMD EPYC), summing to 4.8 min.", "BoltzTraP2, band interpolation and Boltzmann transport (64 atoms, 10 bands, 215 irreducible k-points): 7 s on 4 vCPUs (AMD EPYC).", "Together these used 78 vCPU-minutes."]}}